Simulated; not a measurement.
{"formula": "CsTa(PO4)2", "space_group": "C2/m", "property": "refractive index and optical absorption", "method": {"name": "r²SCAN by independent particles, moved to HSE06's gap, without excitons, local fields, phonons or spin–orbit coupling", "program": "dft", "known_error": "In our tests on 54 crystals with direct gaps over 1.2 eV, it missed the refractive index measured below the gap by 3% on average, while Abbe numbers were about a quarter too high, and absorption near the edge was often only half the measured."}, "notes": ["The onsets share the error of HSE06's gap. In our tests on 35 oxides of early transition metals to which it gave over 4 eV, HSE06's gap was always wider than the measured one, mostly an edge of absorption, by 1.0 eV on average.", "Coordinates of k are in the reciprocal axes of the conventional cell.", "The remaining notes are on the crystal's structure and ground state.", "In a wide-gap oxide of Ti, V, Nb, Ta, Mo or W, the gap in r²SCAN is typically 0 to 15% below the measured edge of absorption, by our tests."], "caution": "Some of these results are doubtful; see the notes after them.", "structure": {"cell": {"a": 8.737, "b": 5.246, "c": 8.879, "beta": 93.39}, "sites": [["Cs", "2a", 0, 0, 0], ["Ta", "2c", 0, 0, 0.5], ["P", "4i", 0.3563, 0, 0.6922], ["O", "4i", 0.2113, 0, 0.5813], ["O", "4i", 0.322, 0, 0.8531], ["O", "8j", 0.0486, 0.2636, 0.3521]], "relaxed_in": "r²SCAN", "starting_structure": "a calculated one from the Materials Project"}, "values": {"refractive_index_at_long_wavelengths": 1.67, "electronic_permittivity": 2.77, "refractive_index_at_589_nm": 1.69, "refractive_index_at_589_nm_by_polarisation": {"along b": 1.68, "at 32° from c": 1.68, "at 36° from a": 1.7}, "birefringence_at_long_wavelengths": 0.019, "birefringence_at_589_nm": 0.022, "abbe_number": 37, "onset_of_direct_absorption_at_1_per_μm_eV": 5.3, "onset_above_band_gap_eV": 0.18, "onset_of_direct_absorption_at_10_per_μm_eV": 5.47, "direct_absorption_at_589_nm_per_μm": 0, "efficiency_of_an_ideal_solar_cell_0.5_μm_thick_by_direct_absorption_percent": 0.0}, "ground_state": {"method": "r²SCAN", "program": "dft", "energy_above_hull_meV_per_atom": 0, "magnetic_order": "none"}, "notes_on_the_results": {"notes": ["Every transition is moved up by 1.14 eV, which makes the least direct gap 5.21 eV, as in HSE06. The band gap in HSE06 is 5.12 eV, and without phonons nothing is absorbed between the two.", "The transition across r²SCAN's least direct gap, at the zone-boundary point k = (0, 0, 0.5), is forbidden or nearly so: its Kane energy 2|p|²/m is under 0.01 eV. The first transition at that point whose mean Kane energy is 1 eV or more lies 0.34 eV higher.", "The polarisations' onsets lie close together: their spread, from where one reaches 1 per μm to where all do, is 0.07 eV.", "Up to 12 eV, the mean ε₂, smoothed, has peaks of 2.6 at 6.2 eV, 1.8 at 7.2 eV, 0.91 at 8.9 eV and 2.3 at 10.7 eV.", "Spin–orbit coupling, which is left out, narrows the least direct gap by 0.08 eV, and may move the onsets by as much."]}, "run_times": {"this_property": ["HSE06 single point with band energies (12 atoms, 30 k-points, bands at 4 k-points): 14 s on 16 vCPUs (AMD EPYC).", "r²SCAN single point with independent-particle optics, 2 runs (12 atoms, 96 k-points): 28 s (1 k-point for the optics, 28 empty bands) and 6.2 min (47 empty bands) on 4 vCPUs.", "Together these used 31 vCPU-minutes."]}}